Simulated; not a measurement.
{"series": "A free film of hexagonal (P-3m1) La2O3 with (0001) faces, 4 layers of cations thick, in a 2×2 cell, at its crystal's own lattice, with n × (O replaced by 2 F) on each face of the cell", "what_changes": "the number n", "about": "These values are gathered from the members' own records, and the series may have further members that aren't given here. A pair of members is compared in the methods that have both. The methods disagree on it if two put it in opposite orders, each by more than any stated margin, and it's otherwise too close to tell if one is within that margin. Signs are counted likewise. A percentage is null where the mean size is within the margin. Agreement between methods doesn't show that they're right.", "quantities": [{"quantity": "the film's energy over the compound's usual crystal, against free HF and H2O at 0 K, in meV per cation", "methods_and_checks": ["Single points, in VASP unless another code is named, on r²SCAN+rVV10 structures that the learned potential PET-MAD searched, at 0 K with static nuclei. One-shot HSE06 is HSE06's energy and levels on r²SCAN+rVV10's orbitals, without self-consistency. It hasn't been checked against measurements. A search with twice the effort, from another seed, found a lower form, by over 0.02 J/m², in 3 of 34 films with an ending or moved ions that keep their phase. The largest gain was 0.09 J/m², or 8% of their mean surface energy. The records give the forms so found, but a film with no such start may have missed as much."], "members": [{"member": "n = 1", "note": "A film that we count as having left this phase is 0.05 J/m² lower in r²SCAN+rVV10.", "r²SCAN+rVV10": 104.4, "r²SCAN": 36.4, "PBEsol": 58.3, "LDA": 87.1, "one-shot HSE06": 24.1, "HSE06": 24.5}, {"member": "n = 3", "note": "It has left its phase, as it was cut. DFT relaxed no start in that phase.", "r²SCAN+rVV10": -740.1, "r²SCAN": -798.7, "PBEsol": -692.0, "LDA": -732.8, "one-shot HSE06": -783.7}], "agreement": {"margin": 3.0, "all methods": {"on_each_member's_sign": {"agree": 2, "disagree": 0}, "on_each_pair's_order": {"agree": 1, "disagree": 0}}, "r²SCAN against r²SCAN+rVV10": {"on_each_member's_sign": {"agree": 2, "disagree": 0}, "on_each_pair's_order": {"agree": 1, "disagree": 0}, "mean_difference": -63.3, "mean_absolute_difference_as_percent_of_the_mean_size": 15.0, "mean_absolute_difference_in_changes_between_members_as_percent_of_their_mean_size": 1.1}, "PBEsol against r²SCAN+rVV10": {"on_each_member's_sign": {"agree": 2, "disagree": 0}, "on_each_pair's_order": {"agree": 1, "disagree": 0}, "mean_difference": 1.0, "mean_absolute_difference_as_percent_of_the_mean_size": 11.2, "mean_absolute_difference_in_changes_between_members_as_percent_of_their_mean_size": 11.2}, "LDA against r²SCAN+rVV10": {"on_each_member's_sign": {"agree": 2, "disagree": 0}, "on_each_pair's_order": {"agree": 1, "disagree": 0}, "mean_difference": -5.0, "mean_absolute_difference_as_percent_of_the_mean_size": 2.9, "mean_absolute_difference_in_changes_between_members_as_percent_of_their_mean_size": 2.9}, "one-shot HSE06 against r²SCAN+rVV10": {"on_each_member's_sign": {"agree": 2, "disagree": 0}, "on_each_pair's_order": {"agree": 1, "disagree": 0}, "mean_difference": -62.0, "mean_absolute_difference_as_percent_of_the_mean_size": 14.7, "mean_absolute_difference_in_changes_between_members_as_percent_of_their_mean_size": 4.3}}}, {"quantity": "the film's gap, in eV", "methods_and_checks": ["Single points, in VASP unless another code is named, on r²SCAN+rVV10 structures that the learned potential PET-MAD searched, at 0 K with static nuclei. One-shot HSE06 is HSE06's energy and levels on r²SCAN+rVV10's orbitals, without self-consistency. The crystals' ionisation energies in HSE06, one-shot or self-consistent, against 9 from photoemission on oxides and GaN: 7% off on average (our mark is 10%), and 3 are too large in size; the changes between them are 71% off (mark 50%), and 24 of 27 go the right way. This missed our marks. A search with twice the effort, from another seed, found a lower form, by over 0.02 J/m², in 3 of 34 films with an ending or moved ions that keep their phase. The largest gain was 0.09 J/m², or 8% of their mean surface energy. The records give the forms so found, but a film with no such start may have missed as much. One-shot gaps are wider than self-consistent ones by 10% in TiO2, 32% in CeO2, and within 5% of them in our other compounds that had both."], "members": [{"member": "n = 1", "note": "A film that we count as having left this phase is 0.05 J/m² lower in r²SCAN+rVV10.", "r²SCAN+rVV10": 4.09, "one-shot HSE06": 5.14, "HSE06": 4.94}, {"member": "n = 3", "note": "It has left its phase, as it was cut. DFT relaxed no start in that phase.", "r²SCAN+rVV10": 4.63, "one-shot HSE06": 5.95}], "agreement": {"margin": 0.05, "all methods": {"on_each_member's_sign": {"agree": 2, "disagree": 0}, "on_each_pair's_order": {"agree": 1, "disagree": 0}}, "one-shot HSE06 against r²SCAN+rVV10": {"on_each_member's_sign": {"agree": 2, "disagree": 0}, "on_each_pair's_order": {"agree": 1, "disagree": 0}, "mean_difference": 1.19, "mean_absolute_difference_as_percent_of_the_mean_size": 27.2, "mean_absolute_difference_in_changes_between_members_as_percent_of_their_mean_size": 50.0}}}, {"quantity": "the energy of the change from the bare film, against free HF and H2O at 0 K, in eV for each (O replaced by 2 F)", "methods_and_checks": ["Single points, in VASP unless another code is named, on r²SCAN+rVV10 structures that the learned potential PET-MAD searched, at 0 K with static nuclei. One-shot HSE06 is HSE06's energy and levels on r²SCAN+rVV10's orbitals, without self-consistency. It hasn't been checked against measurements. A search with twice the effort, from another seed, found a lower form, by over 0.02 J/m², in 3 of 34 films with an ending or moved ions that keep their phase. The largest gain was 0.09 J/m², or 8% of their mean surface energy. The records give the forms so found, but a film with no such start may have missed as much."], "members": [{"member": "n = 1", "note": "A film that we count as having left this phase is 0.05 J/m² lower in r²SCAN+rVV10.", "r²SCAN+rVV10": -2.411, "r²SCAN": -2.348, "PBEsol": -2.182, "LDA": -2.527, "one-shot HSE06": -2.216, "HSE06": -2.221}, {"member": "n = 3", "note": "It has left its phase, as it was cut. DFT relaxed no start in that phase.", "r²SCAN+rVV10": -3.055, "r²SCAN": -3.01, "PBEsol": -2.728, "LDA": -3.029, "one-shot HSE06": -2.893}], "agreement": {"margin": 0.03, "all methods": {"on_each_member's_sign": {"agree": 2, "disagree": 0}, "on_each_pair's_order": {"agree": 1, "disagree": 0}}, "r²SCAN against r²SCAN+rVV10": {"on_each_member's_sign": {"agree": 2, "disagree": 0}, "on_each_pair's_order": {"agree": 1, "disagree": 0}, "mean_difference": 0.054, "mean_absolute_difference_as_percent_of_the_mean_size": 2.0, "mean_absolute_difference_in_changes_between_members_as_percent_of_their_mean_size": 2.8}, "PBEsol against r²SCAN+rVV10": {"on_each_member's_sign": {"agree": 2, "disagree": 0}, "on_each_pair's_order": {"agree": 1, "disagree": 0}, "mean_difference": 0.278, "mean_absolute_difference_as_percent_of_the_mean_size": 10.2, "mean_absolute_difference_in_changes_between_members_as_percent_of_their_mean_size": 15.2}, "LDA against r²SCAN+rVV10": {"on_each_member's_sign": {"agree": 2, "disagree": 0}, "on_each_pair's_order": {"agree": 1, "disagree": 0}, "mean_difference": -0.045, "mean_absolute_difference_as_percent_of_the_mean_size": 2.6, "mean_absolute_difference_in_changes_between_members_as_percent_of_their_mean_size": 22.0}, "one-shot HSE06 against r²SCAN+rVV10": {"on_each_member's_sign": {"agree": 2, "disagree": 0}, "on_each_pair's_order": {"agree": 1, "disagree": 0}, "mean_difference": 0.179, "mean_absolute_difference_as_percent_of_the_mean_size": 6.5, "mean_absolute_difference_in_changes_between_members_as_percent_of_their_mean_size": 5.1}}}]}